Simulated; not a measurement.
{"formula": "AlP", "space_group": "F-43m", "property": "a dopant's or impurity's charge states, levels and formation energy", "of": {"defect": "Sn on Al's site"}, "series": ["Guests on Al's site in AlP (F-43m)", "Sn on Al's site in different crystals"], "results": {"r²SCAN": {"method": {"name": "r²SCAN supercell at one k-point, searched from several starting structures in PBEsol, corrected for its size, and set against HSE06's band edges, with the energies of the states that are stable or nearly so from a larger supercell of 128 atoms", "program": "VASP 6.6.1 for the supercells and the alignment of the band edges, and our DFT code for the host's permittivities, gap in HSE06 and competing phases, with our own scripts for the search, the relaxations and the size correction", "known_error": "As it's run here, 16 levels of single donors were 0.12 eV from measured ones on average, or 39% of their mean depth. It gave no value for 4 more, which may be the harder ones. The tests of the method as it's run here weren't blind: the calculation, and our rules for which values count, were refined after results on those cases had been seen, though nothing was fitted to them. With earlier builds and no larger supercell, a blind test missed our pass mark on 20 donors, whose depths were 0.15 eV from measured ones on average (75% of the mean depth). Formation energies were checked only for 8 interstitial 3d metals in Si, and were 0.43 eV (16%) from measured ones on average, and mostly too low.", "formation_energies": "They are VASP's, all raised by 0.01 eV, which is our DFT code's difference from it on single points at a charge of +1, each with its own elements. That is because VASP's PAW files here are lighter."}, "values": {"host_band_gap_in_HSE06_eV": 2.28, "stable_charges": [1, 0], "further_charges_may_be_stable": true, "transition_levels": [{"charges": "+1/0", "above_valence_band_eV": null, "below_conduction_band_eV": null}], "formation_energy_with_fermi_level_at_valence_band_top_eV": {"+1": -1.2, "0": null, "-1": 3.82}, "formation_energy_with_fermi_level_in_mid_gap_eV": -0.06, "growth_for_these_energies": {"favours_the_defect": "most", "chemical_potentials_from_elements_at_0_K_eV": {"Sn": 0.0, "Al": -1.39}, "in_equilibrium_with": ["solid SnP from our own calculations"]}, "unpaired_electrons": {"+1": 0, "0": 1}}, "bader_charges": {"method": "Bader's partition of r²SCAN's density in our DFT code, on VASP's structures and spins, in units of e. They are usually much smaller than formal charges.", "by_the_cell's_charge": {"+1": {"guest": 1.07, "atom_that_it_replaces": 2.21, "nearest_neighbours": [{"element": "P", "count": 4, "mean_charge": -1.78, "in_the_perfect_crystal": -2.21}]}}}, "second_code": {"method": "Our DFT code repeated the stable states in r²SCAN as single points on VASP's structures and spins, with its own PAW files and its own energies of the elements. It then searched each for a lower electronic state, with the spin free and the atoms held. The structures, the band edges, any change in a larger supercell and any hydrogen-like estimate are taken from the first calculation, so those aren't checked. For a localised carrier only the closed shell at its structure was repeated, since its energy is taken from that.", "formation_energy_from_the_elements_in_mid_gap": {"VASP_eV": 1.32, "dft_eV": 1.33, "difference_as_percent": 0.4}, "search_by_charge": {"+1": "It found no state more than 0.05 eV lower."}}}, "HSE06": {"method": {"name": "HSE06 supercell at one k-point, with the atoms relaxed from where r²SCAN left them after a search in PBEsol, and corrected for its size, with r²SCAN's changes of energy in a larger supercell of 128 atoms", "program": "Our DFT code, after the semilocal runs in VASP 6.6.1, with our own scripts for the search, the relaxations and the size correction", "known_error": "As it's run here, 19 levels of single donors were 0.10 eV from measured ones on average, or 32% of their mean depth. It gave no value for 1 more, which may be the harder ones. The tests of the method as it's run here weren't blind: the calculation, and our rules for which values count, were refined after results on those cases had been seen, though nothing was fitted to them. With an earlier build of VASP, no larger supercell and the atoms held, a blind test missed our pass mark on 20 donors, whose depths were 0.13 eV from measured ones on average (59% of the mean depth)."}, "values": {"host_band_gap_eV": 2.28, "stable_charges": [1, 0], "further_charges_may_be_stable": true, "transition_levels": [{"charges": "+1/0", "rests_on": "a hydrogen-like model with r²SCAN's band mass", "above_valence_band_eV": 2.23, "below_conduction_band_eV": 0.05, "kind": "shallow donor"}]}}, "DD-RSH-CAM": {"method": {"name": "DD-RSH-CAM supercell at one k-point, with the atoms relaxed from where r²SCAN left them after a search in PBEsol, and corrected for its size, with r²SCAN's changes of energy in a larger supercell of 128 atoms", "program": "Our DFT code, after the semilocal runs in VASP 6.6.1, with our own scripts for the search, the relaxations and the size correction", "known_error": "As it's run here, 20 levels of single donors were 0.15 eV from measured ones on average, or 50% of their mean depth, and mostly too deep. The tests of the method as it's run here weren't blind: the calculation, and our rules for which values count, were refined after results on those cases had been seen, though nothing was fitted to them. With an earlier build of VASP, no larger supercell and the atoms held, a blind test missed our pass mark on 17 donors, whose depths were 0.19 eV from measured ones on average (79% of the mean depth)."}, "values": {"host_band_gap_eV": 2.49, "stable_charges": [1, 0], "further_charges_may_be_stable": true, "transition_levels": [{"charges": "+1/0", "rests_on": "a hydrogen-like model with r²SCAN's band mass", "above_valence_band_eV": 2.44, "below_conduction_band_eV": 0.05, "kind": "shallow donor"}]}}}, "agreement": "The functionals r²SCAN, HSE06 and DD-RSH-CAM agree that this defect can turn positive (a donor level), and that it is stable at a charge of +1 and 0. A level counts here however deep it is, and needn't dope the crystal. Further charges may be stable in each. The one level that can be compared is (+1/0): HSE06 and DD-RSH-CAM make it shallow by the same hydrogen-like model, and differ by under 1% of the gap. Levels that aren't settled in r²SCAN are left out of this comparison, and may differ more. These results aren't independent: the hybrids start from r²SCAN's structures and spins, or from each other's, and try no other charge, and r²SCAN takes HSE06's band edges.", "formation_energy_from_the_elements_in_mid_gap": {"about": "The guest comes from its element at 0 K, and any atom that it replaces returns to its own, so no compound limits their chemical potentials. The Fermi level is in the middle of HSE06's gap, and each method has its own lowest charge there. The elements have r²SCAN's structures and magnetic orders in each method, but for weak moments and moves worth under 0.05 eV, and any change that r²SCAN found in a larger supercell is added in each. Unless it's noted otherwise, the r²SCAN and rev-vdW-DF2 values are VASP's, shifted by our DFT code's difference from it on single points in r²SCAN. The HSE06 value comes from the same code and supercells as its levels, with no dispersion forces. The rev-vdW-DF2 value comes from single points in VASP on r²SCAN's structures and spins, at each charge within 0.5 eV of the lowest in r²SCAN. HSE06's and rev-vdW-DF2's formation energies haven't been checked against measurements.", "r²SCAN": {"program": "VASP, shifted towards our DFT code", "charge": 1, "energy_eV": 1.33}, "HSE06": {"program": "our DFT code", "charge": 1, "energy_eV": 1.33, "by_charge_with_fermi_level_at_valence_band_top_eV": {"+1": 0.19}}, "rev-vdW-DF2": {"program": "VASP, shifted towards our DFT code", "charge": 1, "energy_eV": 1.34}, "agreement": {"on_the_sign": "they agree", "spread_eV": 0.01, "spread_as_percent_of_the_mean_size": 1}}, "explaining_quantities": {"about": "These are for the first supercell, and the charges that came out stable, except those whose energy is only an estimate. Each functional relaxes from the last one's structure, and stops once it's predicted to gain under 8 meV more (16 in r²SCAN, after its first step), so distances may be a few hundredths of an Å off its own minimum, or still the last one's. One k-point can split bonds that should be equal, by as much as 6% for a soft centre in a narrow gap, and so a splitting of that size doesn't show a real distortion. A guest's move off its site may be false too. Orbitals are Kohn–Sham ones at the supercell's one k-point, which misses the band edges, and count from that functional's own valence-band top with no correction for the cell's charge, so they aren't transition levels. The nearest atoms needn't all be bonded.", "host_band_edges_on_r²SCAN's_structure_with_the_mean_potentials_aligned": {"r²SCAN": {"valence_band_top_eV": 0.0, "conduction_band_bottom_eV": 1.93}, "HSE06": {"valence_band_top_eV": -0.3, "conduction_band_bottom_eV": 1.98}}, "host_static_permittivity_in_r²SCAN_principal_values": [9.5, 9.5, 9.5], "r²SCAN": {"moments_and_shares": "within VASP's atomic spheres", "nearest_atoms_of_the_replaced_atom_Å": {"P": [2.37, 2.37, 2.37, 2.37]}, "by_charge": {"+1": {"no_atom_moved_in_this_functional": true, "nearest_atoms_Å": {"P": [2.5, 2.5, 2.51, 2.51]}, "guest_off_its_site_Å": 0.04, "largest_move_of_a_host_atom_Å": 0.17, "the_cell's_moment_μB": 0, "highest_filled_orbital": {"eV": -0.13, "percent_on_the_guest": 1}, "lowest_empty_orbital": {"eV": 2.36, "percent_on_the_guest": 29}}, "0": {"is_settled": false, "nearest_atoms_Å": {"P": [2.54, 2.55, 2.55, 2.56]}, "guest_off_its_site_Å": 0.15, "largest_move_of_a_host_atom_Å": 0.24, "percent_of_the_trapped_carrier_on_the_guest": 39}}}, "HSE06": {"moments_and_shares": "Hirshfeld's and Voronoi's, in our DFT code", "nearest_atoms_of_the_replaced_atom_Å": {"P": [2.37, 2.37, 2.37, 2.37]}, "by_charge": {"+1": {"nearest_atoms_Å": {"P": [2.48, 2.48, 2.49, 2.49]}, "guest_off_its_site_Å": 0.03, "largest_move_of_a_host_atom_Å": 0.14, "the_cell's_moment_μB": 0, "highest_filled_orbital": {"eV": -0.18, "percent_on_the_guest": 1}, "lowest_empty_orbital": {"eV": 2.77, "percent_on_the_guest": 6}}}}, "DD-RSH-CAM": {"moments_and_shares": "Hirshfeld's and Voronoi's, in our DFT code", "nearest_atoms_of_the_replaced_atom_Å": {"P": [2.37, 2.37, 2.37, 2.37]}, "by_charge": {"+1": {"nearest_atoms_Å": {"P": [2.49, 2.49, 2.49, 2.49]}, "guest_off_its_site_Å": 0.03, "largest_move_of_a_host_atom_Å": 0.14, "the_cell's_moment_μB": 0, "highest_filled_orbital": {"eV": -0.19, "percent_on_the_guest": 1}, "lowest_empty_orbital": {"eV": 2.98, "percent_on_the_guest": 6}}}}}, "structure": {"host": {"relaxed_in": "r²SCAN", "relaxed_by": "our DFT code", "cell": {"a": 5.478}, "sites": [["Al", "4a", 0, 0, 0], ["P", "4c", 0.25, 0.25, 0.25]], "starting_structure": "a measured one from the Crystallography Open Database"}, "defect_in_r²SCAN": {"supercell_vectors_Å": [[-8.218, 0.0, 8.218], [0.0, 8.218, 8.218], [-8.218, 8.218, 0.0]], "the_16_nearest_atoms_from_the_guest_by_charge_Å": {"+1": [["P", 1.43, -1.48, -1.42], ["P", -1.42, -1.48, 1.44], ["P", 1.47, 1.41, 1.47], ["P", -1.46, 1.42, -1.47], ["Al", -2.77, 2.74, 0.03], ["Al", 0.03, 2.74, -2.77], ["Al", -0.02, 2.73, 2.78], ["Al", 2.78, 2.73, -0.01], ["Al", -2.76, -0.02, 2.77], ["Al", 2.77, -0.02, -2.76], ["Al", -2.77, -0.08, -2.77], ["Al", -2.76, -2.81, -0.02], ["Al", 2.78, -0.08, 2.78], ["Al", -0.02, -2.8, -2.76], ["Al", 2.77, -2.81, 0.04], ["Al", 0.04, -2.81, 2.77]], "0, not settled": [["P", 1.4, 1.6, 1.4], ["P", 1.44, -1.34, -1.61], ["P", -1.61, -1.35, 1.44], ["P", -1.47, 1.5, -1.47], ["Al", 2.7, -2.65, -0.08], ["Al", -0.08, -2.65, 2.7], ["Al", 2.69, 0.1, 2.69], ["Al", -0.07, -2.65, -2.85], ["Al", -2.85, -2.65, -0.07], ["Al", -0.09, 2.88, 2.69], ["Al", 2.69, 2.88, -0.09], ["Al", -2.87, 0.13, 2.71], ["Al", 2.72, 0.13, -2.87], ["Al", -2.81, 0.09, -2.81], ["Al", -2.81, 2.84, -0.05], ["Al", -0.05, 2.84, -2.81]]}}}, "notes": {"on all the methods": ["Charges from +1 to −1 were calculated, in a supercell of 54 atoms whose images lie 11.6 Å apart. There, at one mean-value k-point, away from Γ, VASP relaxed 21 defect structures with PBEsol, and then, with r²SCAN, the best at each charge that the defect held. A relaxation stops, often at its first step in the second functional, once it is predicted to gain under 4 meV more in the first or 8 meV in the second (16 after its first step), and that gain is counted. One that runs out of steps may have up to 50 meV left. The size correction (after Kumagai and Oba) uses a static permittivity of 9.5. Of the structures in PBEsol, 8 began from random distortions, at charges of +1 and 0. Where PBEsol left other forms near the best there, the lowest few were relaxed in r²SCAN too. Last, three in PBEsol began from the best structure of a nearby charge. That stage found no clearly lower state that is counted.", "Only the nearest neighbours are listed, so longer bonds may be left out.", "Every value leaves out spin–orbit coupling, which in r²SCAN narrows the host's gap by 0.02 eV (1%).", "The host was relaxed with its symmetry kept. On a coarser k-mesh that both codes took, VASP's gap with the supercell's PAW files differs from our DFT code's in HSE06 by +0.004 eV (+0.2%), and in DD-RSH-CAM by +0.014 eV (+0.6%).", "DD-RSH-CAM's share of exact exchange comes from the electronic permittivity in r²SCAN, and wasn't made self-consistent. Fitted to the screening in the random-phase approximation on r²SCAN's bands, its inverse range is 1.23 Å⁻¹.", "The search can still miss a lower structure. In 91 settled defects of a random sample, twelve further random starting structures at each charge that they held lowered the least energy at some Fermi level by over 0.1 eV in 11, in r²SCAN's first supercell. The median of those falls was 0.4 eV (17% of the gap), and the largest 1.9 eV. Counting unstable charges too, 27 of 424 states fell by over 0.1 eV. This record's values include no such further random structures.", "To scale any error here, 0.1 eV is 4.4% of this crystal's gap in HSE06. The tests and other runs of ours that the methods' notes cite mostly used earlier builds of the programs."], "on r²SCAN": ["Aligned by the mean electrostatic potential, HSE06's valence-band top lies 0.30 eV below r²SCAN's, and its conduction-band bottom 0.05 eV above r²SCAN's, whose gap is 1.93 eV with the supercell's settings. Unless it is said below, a deep level stays put while those edges move, so its depth changes by that edge's shift.", "With r²SCAN, VASP also relaxed the states that are stable or nearly so in a larger supercell, of 128 atoms whose images lie 15.5 Å apart, and corrected them likewise. That changed their energies by −0.01 eV at +1, −0.05 eV at 0 and +0.02 eV at 0 with the electron trapped. The results include those changes, while the structures are the first cell's. Any other charge takes the change of the nearest one that was repeated without a trapped carrier. Counting from the valence-band top, the first cell alone gave (+1/0) at 2.18 eV. Not all of that is settled.", "It isn't known whether the defect can turn negative.", "At a charge of +1, it has 4 P at 2.51 Å, where Al had 4 P at 2.37 Å. At a charge of 0 the defect has the localised electron. 39% of its orbital is on one Sn, with 40% in all on three P nearby. The Sn's 4 bonds to P, of 2.51 Å, lengthen by 0.04 Å.", "At a charge of −1 it or the atoms near it can rearrange, but the best such structure that was found misses being stable by 0.53 eV where it comes nearest: it has 4 P at 2.56 to 2.79 Å, where Al had 4 P at 2.37 Å, and lies 0.7 Å off the site.", "These further numbers aren't settled. The distortion that traps the electron costs 0.29 eV, so that its light would peak at 1.92 eV.", "At a charge of 0 the electron is loosely trapped. In our tests such ones came out up to 1.1 eV deeper than in HSE06, so that charge's energy and levels aren't settled.", "These numbers aren't settled, and are only for information. With the Fermi level at the valence-band top, the formation energy came out at 1.01 eV at a charge of 0. A localised carrier's energy is from an orbital of the distorted cell without it, and moves with its band edge from r²SCAN to HSE06. Counted from the valence-band top, the runs put the level (+1/0) at 2.21 eV.", "With the Fermi level less than 1.20 eV above the valence-band top its energy is below zero, so it would form until it had pushed the Fermi level back.", "The chemical potentials rest on energies at 0 K in r²SCAN, by our DFT code, of the elements, the host and any competing phases, each relaxed within its symmetry and searched for lower magnetic states in small cells. Those phases were picked from lists of known and predicted crystals by earlier calculations and learned potentials' estimates, so one may have been missed. Unmeasured cells that seem to be only the host with a little of the guest weren't counted.", "The formation energy depends only on the difference between the two chemical potentials, and other pairs may give the same."], "on HSE06": ["Our DFT code then relaxed the perfect cell and four of the defect's structures in HSE06, on the same lattice. The perfect cell's atoms hardly moved. The valence-band top is the perfect cell's highest level, moved by HSE06's step from its k-point to the true top, and the gap of 2.3 eV is HSE06's by our DFT code.", "At each structure's end our DFT code searched for a lower electronic state, with the net spin free. The atoms were held in that search, so it can miss a state that is lower only once they have moved. For the states that count it found none more than 0.03 eV lower.", "With r²SCAN, VASP also relaxed the states that are stable or nearly so in a larger supercell, of 128 atoms whose images lie 15.5 Å apart, and corrected them likewise. That changed their energies by −0.01 eV at +1 and +0.02 eV at 0. HSE06 wasn't run in that cell, and its energies at those charges are given the same changes. Any other charge takes the change of the nearest one that was repeated without a trapped carrier. Where its own electron is spread and not trapped, that state takes the change of the one without it.", "As the Fermi level rises through the gap, the defect's charge goes from +1 to 0. (+1/0) is shallow: no deeper state of its electron was found, and a hydrogen-like model with a calculated band mass of 0.33 free-electron masses binds it by roughly 0.05 eV. No negative state was found to be stable in the gap (but no starting structure put a second electron into the first one's distortion).", "Counting from the valence-band top, the study from r²SCAN's energies, in the same gap, has (+1/0) at 2.21 eV. That study's energy at a charge of 0 isn't plain r²SCAN's, whose self-interaction tends to spread a carrier. The trapped electron's energy is taken from its orbital, as calculated in the same structure without that carrier. Not all of that study's levels are settled.", "At a charge of +1, it has 4 P at 2.49 Å, where Al had 4 P at 2.37 Å.", "At a charge of −1 it can rearrange, but the best such structure that was found misses being stable by 0.48 eV where it comes nearest: it has 4 P at 2.56 to 2.76 Å, where Al had 4 P at 2.37 Å, and lies 0.7 Å off the site.", "The defect's own relaxation in HSE06 gained 0.00 eV at +1, 0.01 eV at 0 and 0.01 eV at −1.", "A shallow level's depth isn't the hybrid's own, since the model takes the mass and permittivity that the study in r²SCAN used."], "on DD-RSH-CAM": ["Our DFT code then relaxed the perfect cell and four of the defect's structures in DD-RSH-CAM, on the same lattice. The perfect cell's atoms hardly moved. The valence-band top is the perfect cell's highest level, moved by DD-RSH-CAM's step from its k-point to the true top, and the gap of 2.5 eV is DD-RSH-CAM's by our DFT code. DD-RSH-CAM's share of exact exchange falls from 100% at short range to 14% at long range, which is the inverse of the crystal's electronic permittivity, and is half way between at 0.4 Å.", "At each structure's end our DFT code searched for a lower electronic state, with the net spin free. The atoms were held in that search, so it can miss a state that is lower only once they have moved. For the states that count it found none more than 0.03 eV lower.", "With r²SCAN, VASP also relaxed the states that are stable or nearly so in a larger supercell, of 128 atoms whose images lie 15.5 Å apart, and corrected them likewise. That changed their energies by −0.01 eV at +1 and +0.02 eV at 0. DD-RSH-CAM wasn't run in that cell, and its energies at those charges are given the same changes. Any other charge takes the change of the nearest one that was repeated without a trapped carrier. Where its own electron is spread and not trapped, that state takes the change of the one without it.", "As the Fermi level rises through the gap, the defect's charge goes from +1 to 0. (+1/0) is shallow: no deeper state of its electron was found, and a hydrogen-like model with a calculated band mass of 0.33 free-electron masses binds it by roughly 0.05 eV. No negative state was found to be stable in the gap (but no starting structure put a second electron into the first one's distortion).", "Counting from the valence-band top, the study from r²SCAN's energies, in HSE06's gap of 2.3 eV, has (+1/0) at 2.21 eV. That puts (+1/0) 0.07 eV below HSE06's conduction-band bottom. That study's energy at a charge of 0 isn't plain r²SCAN's, whose self-interaction tends to spread a carrier. The trapped electron's energy is taken from its orbital, as calculated in the same structure without that carrier. Not all of that study's levels are settled.", "At a charge of +1, it has 4 P at 2.49 Å, where Al had 4 P at 2.37 Å.", "At a charge of −1 it can rearrange, but the best such structure that was found misses being stable by 0.29 eV where it comes nearest: it has 4 P at 2.55 to 2.76 Å, where Al had 4 P at 2.37 Å, and lies 0.7 Å off the site.", "The defect's own relaxation in DD-RSH-CAM gained 0.00 eV at +1, 0.01 eV at 0 and 0.01 eV at −1.", "These further numbers aren't settled. Another state at a charge of 0 isn't counted, since a carrier has a wide orbital, which in so small a cell gains too much by exchange with itself. If it is counted, then by DD-RSH-CAM's own states, at +1, 0 and −1, (+1/0) lies 0.04 eV inside the conduction band. The energy of so spread an electron depends on the cell. At its one k-point, the perfect crystal's lowest empty level lies 0.60 eV above the conduction-band bottom, and the electron gains up to 0.24 eV by exchange with itself.", "A shallow level's depth isn't the hybrid's own, since the model takes the mass and permittivity that the study in r²SCAN used."]}, "run_times": ["HSE06 single point, with a search for lower states, in our DFT code (54 atoms): 66 s on 8 vCPUs (AMD EPYC).", "HSE06 relaxation, with a search for lower states, in our DFT code, 5 runs (54 atoms): 26 to 234 s each on 8 vCPUs (AMD EPYC, Intel Xeon).", "HSE06 band edges of the host in our DFT code (2 atoms): 4 s on 16 vCPUs (AMD EPYC).", "DD-RSH-CAM single point, with a search for lower states, in our DFT code (54 atoms): 87 s on 8 vCPUs (AMD EPYC).", "DD-RSH-CAM relaxation, with a search for lower states, in our DFT code, 5 runs (54 atoms): 34 to 942 s each on 8 vCPUs (AMD EPYC, Intel Xeon).", "DD-RSH-CAM band edges of the host in our DFT code (2 atoms): 5 s on 16 vCPUs (AMD EPYC).", "HSE06 single point of a reference in our DFT code, 2 runs (1 to 2 atoms): 11 to 12 s each on 8 vCPUs (AMD EPYC).", "r²SCAN single point, with a search for lower states, in our DFT code, 3 runs (54 atoms): 15 to 20 s each on 8 vCPUs (AMD EPYC).", "r²SCAN single point of a reference in our DFT code, 2 runs (1 to 2 atoms): 3 to 6 s each on 8 vCPUs (AMD EPYC)."]}